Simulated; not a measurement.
{"formula": "Mg2Si2As3P", "space_group": "C2", "property": "electric field gradients and quadrupole couplings", "method": {"name": "r²SCAN", "program": "dft", "known_error": "In our tests on 74 crystals, 83 quadrupole couplings of various elements lay typically 10% from the measured ones, and within 25% four times in five, though small ones can be far off."}, "notes": ["The gradients are for atoms at rest. Vzz is the tensor's principal value of largest size. A coupling is the size of eQVzz/h, for the isotope's tabulated quadrupole moment Q (Stone, IAEA, INDC(NDS)-0833, 2021). A site's number counts its element's sites in the structure's order.", "The remaining notes are on the crystal's structure and ground state.", "The gap in r²SCAN is typically 20 to 30% too narrow, by our tests."], "caution": "Some of these results are doubtful; see the notes after them.", "structure": {"cell": {"a": 12.021, "b": 5.885, "c": 5.848, "beta": 118.53}, "sites": [["Mg", "4c", 0.1212, 0, 0.8647], ["Si", "4c", 0.123, 0.4879, 0.3785], ["As", "2a", 0, 0.7033, 0], ["As", "4c", 0.2501, 0.741, 0.715], ["P", "2b", 0, 0.2852, 0.5]], "relaxed_in": "r²SCAN", "starting_structure": "a calculated one from the Open Quantum Materials Database"}, "values": {"sites": {"Mg": {"Vzz_1e21_V_per_m2": 1.23, "asymmetry": 0.17, "isotope": "25Mg", "quadrupole_coupling_size_MHz": 5.92, "highest_NQR_line_MHz": 1.77}, "Si": {"Vzz_1e21_V_per_m2": 0.37, "asymmetry": 0.86}, "As1": {"Vzz_1e21_V_per_m2": -17.9, "asymmetry": 0.8, "Vzz_axis": "at 87° to its shortest bond (to Si)", "isotope": "75As", "quadrupole_coupling_size_MHz": 134, "highest_NQR_line_MHz": 74.1}, "As2": {"Vzz_1e21_V_per_m2": -17.1, "asymmetry": 0.87, "Vzz_axis": "at 86° to its shortest bond (to Si)", "isotope": "75As", "quadrupole_coupling_size_MHz": 129, "highest_NQR_line_MHz": 71.9}, "P": {"Vzz_1e21_V_per_m2": -6.81, "asymmetry": 0.91}}}, "ground_state": {"method": "r²SCAN", "program": "dft", "energy_above_hull_meV_per_atom": 2, "magnetic_order": "none"}, "notes_on_the_results": {"notes": ["By Löwdin's projections, As1's p orbital along the axis of Vzz holds 1.68 electrons, and the two across it 1.24 each on average; As2's p orbital along the axis of Vzz holds 1.68 electrons, and the two across it 1.24 each on average. These counts move charge from anions to cations, so they compare only between sites with like neighbours, and to about 0.03 electron. They can explain a change of tens of percent in a gradient, but no smaller one.", "Where the asymmetry is near 1, Vzz's sign and axis say little."]}, "run_times": {"this_property": ["r²SCAN single point with electric field gradients (8 atoms, 216 k-points): 16 s on 4 vCPUs (Intel Xeon).", "r²SCAN single point (8 atoms, 216 k-points): 26 s on 4 vCPUs (Intel Xeon).", "Together these used 2.8 vCPU-minutes."]}}